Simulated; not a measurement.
{"formula": "LiBH4", "space_group": "P6_3mc", "property": "electronic permittivity and Born charges", "method": {"name": "HSE06 perturbation theory, with the ions held, on the structure from r²SCAN", "program": "dft", "known_error": "In our tests of HSE06 on 19 crystals without moments, the electronic permittivity was typically 2% from the measured one, and at worst 35% too low."}, "notes": ["The indices and the reflectance, at normal incidence, hold well below the gap and above the vibrations, and the polarisability is by Clausius and Mossotti's relation. A single permittivity is a mean over directions, and the single index and the reflectance follow from the mean electronic permittivity. The principal indices are listed lowest first, and the birefringence is their spread.", "Tensors have x along a and y in the plane of a and b, and a Born tensor is that of the atom at its site's listed position, with a row for each direction of the field. An element's sites are numbered in the structure's order.", "The remaining notes are on the crystal's structure and ground state.", "A real form can lie above another if it is made at high pressure or temperature. DFT can also misrank two forms, as r²SCAN puts rutile above anatase, and hcp Co above bcc.", "The gap in r²SCAN is typically 20 to 30% too narrow, by our tests."], "caution": "Some of these results are doubtful; see the notes after them.", "structure": {"cell": {"a": 4.186, "c": 7.231}, "sites": [["Li", "2b", "1/3", "2/3", 0], ["B", "2b", "1/3", "2/3", 0.5719], ["H", "2b", "1/3", "2/3", 0.7395], ["H", "6c", 0.1757, 0.8243, 0.5149]], "relaxed_in": "r²SCAN", "starting_structure": "a calculated one from the Materials Project"}, "values": {"electronic_permittivity": 2.34, "refractive_index": 1.53, "principal_refractive_indices": [1.505, 1.54, 1.54], "birefringence": 0.034, "reflectance_below_the_gap": 0.044, "electronic_polarisability_Å3_per_formula_unit": 4.03, "electronic_permittivity_tensor": [[2.37, 0, 0], [0, 2.37, 0], [0, 0, 2.27]], "born_charges_e": [{"site": "Li", "mean": 1.08, "tensor": [[1.13, 0, 0], [0, 1.13, 0], [0, 0, 0.98]]}, {"site": "B", "mean": 0.12, "tensor": [[-0.01, 0, 0], [0, -0.01, 0], [0, 0, 0.39]]}, {"site": "H1", "mean": -0.37, "tensor": [[-0.16, 0, 0], [0, -0.16, 0], [0, 0, -0.8]]}, {"site": "H2", "mean": -0.28, "tensor": [[-0.38, 0.1, -0.11], [0.1, -0.26, 0.07], [-0.11, 0.06, -0.19]]}]}, "ground_state": {"method": "r²SCAN", "program": "dft", "energy_above_hull_meV_per_atom": 35, "magnetic_order": "none"}, "notes_on_the_results": {"notes": ["The structure's stability wasn't tested in HSE06. In r²SCAN a vibration at Γ is imaginary, at 258i cm⁻¹.", "The remaining notes are on the crystal's structure and ground state.", "The crystal's relaxation moved far from the starting structure.", "The crystal lies 35 meV per atom above another structure of this formula, one from the Materials Project in space group Pnma."]}, "run_times": {"this_property": ["HSE06 single point (12 atoms, 32 k-points): 6 s on 16 vCPUs (Intel Xeon).", "HSE06 DFPT permittivity and Born charges with their ground state (12 atoms, 32 k-points, further k-points of its own for the field's response): 19 s on 16 vCPUs (Intel Xeon).", "Together these used 6.7 vCPU-minutes."]}}